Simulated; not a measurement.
{"step": "cyclo[CH2CH2CH2CH2CH2CH2]* → cyclo[CH2CH2CH2CH2CH2CH]* + H*", "face": "Cu(111)", "about": "Part of a network of reactions for the thermal atomic layer deposition of Cu on itself. The slab was cut from the crystal at rev-vdW-DF2's lattice (a = 3.608 Å), and is 6.2 Å thick, with its lowest 50% of atoms held. In rev-vdW-DF2's tests of this slab with Cl, CO and an adatom, a finer k-mesh than the energies' moved an energy of adsorption by up to 0.02 eV (1.4%), a wider cell (where the site was the same) by 0.03 eV (2.2%), and more held layers by 0.04 eV (3.0%), where the percentages are of those energies' mean size.", "method": "Plane-wave PAW DFT in our DFT code. rev-vdW-DF2 made the structures and vibrations, from starts that learned potentials proposed, and r²SCAN+rVV10, optB88-vdW and RPBE are single points on those structures. optB88-vdW is close kin to rev-vdW-DF2, so their agreement shows little, and RPBE has no dispersion, so it binds large fragments too weakly. A star marks what is adsorbed. Each fragment is alone in its cell on a clean face, where a film that grows is crowded and rough. Energies are electronic, with no zero-point energy unless they say so. The slab is Cu64, with its lowest 32 atoms held, in a cell of 0.90 nm² by 25 Å, with a dipole correction. Its k-mesh is 2×2 shifted for structures and 4×4 shifted for energies, which are extrapolated from a Gaussian smearing of 0.2 eV. Each energy had a search for lower electronic states. rev-vdW-DF2's also tested for a magnet, and the other methods have spin only where it found one. Wavenumbers are with the slab held still, so by the reduced mass the stretch of a bond to one of its atoms is too low, by up to about half where that atom is much the lighter. Reactants and products are each at their lowest found, and apart, from runs that aren't among those timed here. Free molecules and solids were relaxed in rev-vdW-DF2 too, in cells and meshes of their own, and each method has one cutoff for them and the slab. Atoms count as bonded within 1.22 times the sum of their covalent radii plus 0.1 Å, and hollows of different stacking aren't told apart.", "search": "The learned potential PET-MAD began 18 scans and 40 guesses with the bonds half made, and refined the lowest, which it also tried at 24 other places. Another learned potential climbed from 32 copies of the lowest tops. DFT tried 3 of the lowest paths, and a lower one may exist. Moves between sites and conformers are taken to be faster than the step. One calculator jumped between all these structures, which is the likely cause of any warning on its trajectory's energy.", "known_errors": ["Against 15 barriers of small molecules on Ru, Rh, Ir and NiAl, derived from measurements (three are those of functionals that match molecular beams, one of them RPBE), the mean absolute error was 0.41 eV (46% of the mean size) in rev-vdW-DF2, 0.50 (55%) in r²SCAN+rVV10, 0.35 (39%) in optB88-vdW and 0.16 (18%) in RPBE. On average rev-vdW-DF2 put the 7 from the gas 0.56 eV (77%) too low, the 5 splittings on the surface 0.29 eV (31%) too low and the 3 recombinations 0.28 eV (22%) too high. In rev-vdW-DF2, 29 differences between them of over 0.2 eV (0.87 on average) were 58% off, and 86% had the right sign. So rev-vdW-DF2 missed our pass mark (0.2 eV and 25%, with differences under 50% off and 85% right in sign). RPBE met it. Trends between faces are barely tested. No measured case had a halogen, a precursor or a large ligand, or was on Mo or a silicide.", "A random 162 steps were searched again on PET-MAD alone, about three times as hard and from another seed. In rev-vdW-DF2 its top was over 0.1 eV lower (about 14% of a typical barrier) in 24, and that much higher in 11. Only 10 of the lower ones were converged saddles that lead to the products, and those were at most 0.5 eV lower.", "As a test of the program alone, VASP made r²SCAN+rVV10 single points on the same structures for 1099 steps of smaller fragments without spin. Its barriers differed from our DFT code's by a mean 0.004 eV (0.6% of their mean size), and by at most 0.03."], "outcome": "The top is a saddle that was converged on DFT's forces, with a negative curvature along its mode. DFT relaxations from its two sides gave the structures before and after it. Those could stop at 0.05 eV/Å, so either may be a shelf and no true minimum.", "top_above_the_reactants_eV": {"rev-vdW-DF2": 1.45, "r²SCAN+rVV10": 1.38, "optB88-vdW": 1.53, "RPBE": 1.75, "range": "0.37 eV, 24% of their mean size (0.15 eV without RPBE)"}, "top_above_the_free_molecule_eV": {"rev-vdW-DF2": 0.95, "r²SCAN+rVV10": 0.74, "optB88-vdW": 0.92, "RPBE": 2.13, "range": "1.39 eV, 117% of their mean size (0.21 eV without RPBE)", "signs": "agree"}, "reaction_energy_eV": {"rev-vdW-DF2": 0.96, "r²SCAN+rVV10": 0.82, "optB88-vdW": 1.03, "RPBE": 1.33, "range": "0.51 eV, 49% of their mean size (0.21 eV without RPBE)", "signs": "agree"}, "rates": {"about": "By transition-state theory, at kT/h over the highest in free energy of the top and the two sides, with no tunnelling, diffusion or count of equivalent paths. Where two fragments meet, a constant is per site, and is to be multiplied by both coverages. The adsorbate's atoms vibrate harmonically on a rigid slab, with imaginary modes and those under 50 cm⁻¹ raised to that, which understates the entropy of what is loosely bound.", "°C": [200, 300, 400], "forward": {"rev-vdW-DF2_zero_point_change_to_the_top_eV": -0.18, "rev-vdW-DF2_prefactor_over_the_top_at_300_°C_per_s": "9.3e+11", "log10_rate_constant_per_s": {"rev-vdW-DF2": [-1.6, 0.8, 2.5], "r²SCAN+rVV10": [-1.0, 1.4, 3.0], "optB88-vdW": [-2.5, 0.0, 1.9], "RPBE": [-4.9, -1.9, 0.2], "range": [3.9, 3.3, 2.8], "range_without_RPBE": [1.5, 1.4, 1.1]}}, "backward": {"rev-vdW-DF2_zero_point_change_to_the_top_eV": -0.02, "rev-vdW-DF2_prefactor_over_the_top_at_300_°C_per_s": "1.3e+13", "log10_rate_constant_per_s": {"rev-vdW-DF2": [8.1, 9.0, 9.7], "r²SCAN+rVV10": [7.2, 8.3, 9.0], "optB88-vdW": [7.8, 8.8, 9.5], "RPBE": [8.7, 9.5, 10.1], "range": [1.5, 1.2, 1.1], "range_without_RPBE": [0.9, 0.7, 0.7]}}, "from_the_gas": {"about": "Of an ideal gas that is trapped at every collision, and then either leaves or takes this step, on 15 sites a nm².", "collisions_per_site_and_s_at_10_Pa": [8800.0, 8000.0, 7400.0], "log10_chance_per_collision": {"rev-vdW-DF2": [-11.6, -10.0, -8.8], "r²SCAN+rVV10": [-9.4, -8.2, -7.3], "optB88-vdW": [-11.3, -9.7, -8.6], "RPBE": [-24.2, -20.4, -17.7], "range": [14.8, 12.2, 10.4], "range_without_RPBE": [2.2, 1.8, 1.5]}}}, "in_rev-vdW-DF2": {"apart": {"cyclo[CH2CH2CH2CH2CH2CH2]*": "no bond to the slab", "cyclo[CH2CH2CH2CH2CH2CH]*": "C to 1 Cu", "H*": "H to 3 Cu"}, "along_the_path": {"before": {"eV_against_the_top_on_the_structures_mesh": -1.4, "parting_C1–H3_Å": 1.12, "bonded": "no bond to the slab"}, "top": {"eV_against_the_top_on_the_structures_mesh": 0.0, "parting_C1–H3_Å": 1.94, "bonded": "C to 1 Cu; H to 1 Cu"}, "after": {"eV_against_the_top_on_the_structures_mesh": -0.17, "parting_C1–H3_Å": 2.7, "bonded": "C to 1 Cu; H to 3 Cu"}}, "at_the_top": {"bonds_to_the_slab_Å": {"C1–Cu(s)": [2.23], "H3–Cu(s)": [1.6]}, "own_bonds_Å": {"C1–C4": 1.51, "C4–C7": 1.53, "C7–C10": 1.53, "C10–C13": 1.53, "C1–C16": 1.51, "C13–C16": 1.53}, "bader_charge_e": -0.17, "bader_charges_e": {"C1": -0.12, "C4": 0.04, "C7": 0.04, "C10": 0.05, "C13": 0.04, "C16": 0.04}, "work_function_eV": {"clean": 5.02, "with_it": 4.15}, "d_band_centre_of_the_bonded_atoms_when_clean_eV": -2.44, "largest_move_of_a_slab_atom_Å": 0.21, "wavenumbers_cm-1": "568i 44 51 67 109 142 162 274 302 386 435 451 588 602 747 775 808 827 853 880 887 1001 1020 1025 1060 1069 1086 1119 1198 1235 1242 1274 1297 1309 1312 1335 1336 1389 1398 1411 1414 1424 1436 2822 2825 2842 2845 2904 2906 2910 2957 2961 2962 2964", "structure_Å": "C1 0.00 0.00 2.43; H2 -0.95 0.55 2.30; H3 1.17 -0.68 1.04; C4 1.06 0.85 3.10; H5 0.63 1.20 4.06; H6 1.25 1.77 2.51; C7 2.36 0.10 3.38; H8 3.04 0.74 3.96; H9 2.87 -0.11 2.42; C10 2.10 -1.22 4.12; H11 3.05 -1.77 4.24; H12 1.73 -1.00 5.13; C13 1.08 -2.09 3.38; H14 0.87 -3.01 3.96; H15 1.52 -2.44 2.42; C16 -0.21 -1.34 3.09; H17 -0.73 -1.14 4.06; H18 -0.91 -1.97 2.51; Cu(s) -0.02 0.01 0.20"}}, "notes": ["In RPBE the reactant lies above the free molecule at this structure, so that method's rates here mean little.", "No barrier was sought between the gas and its adsorbed state."], "run_times": ["a search for a fragment's poses with the learned potential PET-MAD (82 atoms): 873 s on 16 vCPUs (Intel Xeon).", "a search for a step's saddles with the learned potential PET-MAD (82 atoms): 1,054 s on 16 vCPUs (AMD EPYC).", "rev-vdW-DF2 search for a saddle and its ends in our DFT code, with the learned potential PET-MAD choosing the steps (82 atoms): 1,377 s on 16 vCPUs (Intel Xeon).", "rev-vdW-DF2 relaxation of a slab in our DFT code (64 atoms): 33 s on 16 vCPUs (AMD EPYC).", "rev-vdW-DF2 single point on a slab in our DFT code, with a search for lower electronic states, 3 runs (64 to 82 atoms): 22 to 553 s each on 16 vCPUs (AMD EPYC).", "r²SCAN+rVV10 single point on a slab in our DFT code, with a search for lower electronic states, 2 runs (64 to 82 atoms): 210 to 247 s each on 16 vCPUs (AMD EPYC).", "optB88-vdW single point on a slab in our DFT code, with a search for lower electronic states, 2 runs (64 to 82 atoms): 73 to 182 s each on 16 vCPUs (Intel Xeon).", "RPBE single point on a slab in our DFT code, with a search for lower electronic states, 2 runs (64 to 82 atoms): 50 to 138 s each on 16 vCPUs (AMD EPYC, Intel Xeon).", "searches for saddles and their ends with a learned potential, and not DFT (82 atoms): 24 s on one shared H100.", "rev-vdW-DF2 force constants of an adsorbate by finite differences in our DFT code, 3 runs (82 atoms): 455 to 910 s each on 16 vCPUs (AMD EPYC)."]}